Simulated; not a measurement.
{"formula": "EuCl3", "space_group": "P2_1/m", "property": "effective masses", "method": {"name": "r²SCAN+rVV10 without spin–orbit coupling or phonons, as the bare bands' conductivity masses, averaged over each edge's carriers at 300 K", "program": "The DFT code and BoltzTraP2 26.3.1", "known_error": "Our tests don't cover masses that fail their checks, or that are from a gap under 0.1 eV."}, "notes": ["The remaining notes are on the crystal's structure and ground state.", "r²SCAN puts Eu's filled 4f levels too high, which narrows the gap of a compound of divalent Eu or closes it, and its volume can be 5% too small. It also binds trivalent Eu too weakly, by about 0.6 eV for each Eu atom beyond its usual error, in our test against measurement.", "Beside the open 4f shell of trivalent Ce, Eu or Yb, the gap in r²SCAN+rVV10 usually opens at the 4f levels, and was 4 to 8 times too narrow in our tests on five oxides.", "r²SCAN+rVV10 can choose the wrong magnetic order, or give one to a crystal that really has none."], "caution": "Some of these results are doubtful; see the notes after them.", "values": {"electron_mass_mₑ": null, "hole_mass_mₑ": null}, "structure": {"cell": {"a": 7.279, "b": 4.193, "c": 7.412, "beta": 119.69}, "sites": [["Eu", "2e", 0.1658, 0.25, 0.3297], ["Cl", "2e", 0.1155, 0.25, 0.9136], ["Cl", "2e", 0.579, 0.25, 0.6988], ["Cl", "2e", 0.8055, 0.25, 0.3939]], "relaxed_in": "r²SCAN+rVV10", "starting_structure": "a calculated one from the Materials Project"}, "ground_state": {"method": "r²SCAN+rVV10", "program": "dft", "energy_above_hull_meV_per_atom": 31, "magnetic_order": "ferromagnetic"}, "notes_on_the_results": {"notes": ["Carrier masses, by BoltzTraP2 on the DFT code's bands in r²SCAN+rVV10 without spin–orbit coupling, whose gap is 0.09 eV. They are averaged over the carriers in all of a band edge's valleys at 300 K, with one relaxation time. Below, k is in the reciprocal axes of the conventional cell. The figures in these notes are only a guide, and aren't given as values.", "Electrons, whose edge lies at a point near k = (0, 0.39, 0): 8.35 mₑ at 5° from a, 12.6 at 5° from the normal to the ab plane and 15.9 along b, with a harmonic mean of 11.5. Their density-of-states mass, that of one band with both spins which would hold as many carriers as all their valleys do, is 13.8 mₑ. At the edge's own wavevector, the next band of its spin lies 0.04 eV higher. Among the states within 0.1 eV of the edge, that vertical distance falls to zero. The other spin's edge lies about 4.31 eV higher.", "Holes, whose edge lies at a point near k = (0, 0.35, 0.5): 2.69 mₑ along b, 3.55 at 24° from c and 4.37 at 24° from the normal to the bc plane, with a harmonic mean of 3.40. Their density-of-states mass, that of one band with both spins which would hold as many carriers as all their valleys do, is 3.95 mₑ. At the edge's own wavevector, the next band of its spin lies 0.20 eV lower. Among the states within 0.1 eV of the edge, that vertical distance falls to zero. The other spin's edge lies about 0.14 eV lower.", "With a gap under 0.1 eV the masses are unsure, since a slight error in the levels could close it, or change a light mass greatly.", "The remaining notes are on the crystal's structure and ground state.", "Its Eu has a moment of about 6 μB, which marks it as trivalent, or nearly so. The real trivalent ion has no moment in its ground state, since its orbital moment, which is left out here, cancels its spin. r²SCAN+rVV10 also puts its one empty majority-spin 4f level at or just above the Fermi level, which closes any real gap or makes it far too narrow."]}, "run_times": {"this_property": ["r²SCAN+rVV10 single point with band energies, 6 runs (8 atoms, 480 k-points, spin-polarised): from 16 s (bands at 1 k-point) to 32 s (bands at 320 k-points) on 16 vCPUs (AMD EPYC), summing to 2.5 min.", "BoltzTraP2, band interpolation and Boltzmann transport (8 atoms, 12 bands, 600 irreducible k-points): 13 s on 4 vCPUs (AMD EPYC).", "Together these used 42 vCPU-minutes."]}}